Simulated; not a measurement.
{"property": "adsorption energy", "adsorbate": "WF6", "adsorbate_name": "tungsten hexafluoride", "adsorbate_formula": "F6W", "surface": "bare monoclinic HfO₂(001)", "series": ["Adsorption of compounds of W on bare monoclinic HfO₂(001), changing the ligands", "Adsorption of the compounds MF6 on bare monoclinic HfO₂(001), changing the central atom M", "Adsorption of WF6 on bare HfO₂, changing its form and face", "Adsorption of WF6 on monoclinic HfO₂(001), changing how the surface is ended"], "definition": "The energy of the slab with one adsorbate, less those of the relaxed clean slab and the free adsorbate, so that a negative one means binding. It has no zero-point, thermal or spin–orbit term.", "method": "Plane-wave PAW DFT, with a dipole correction and Gaussian smearing of 0.01 eV, extrapolated to none. r²SCAN+rVV10 relaxed the slabs at a cutoff of 570 eV with the Γ point. rev-vdW-DF2, RPBE-D3, HSE06-D3 and ωB97M-V are self-consistent single points on those structures, at 510 eV (570 for ωB97M-V). D3 is the dftd3 library's, with zero damping for RPBE and Becke–Johnson damping for HSE06. The free adsorbate is in a box, at Γ. The DFT code's cutoffs are the middle of a smooth edge, and its single points have its search for lower electronic states. The slab's runs have no spin, and that with the adsorbate was tested for a magnetic state.", "slab": "The slab was cut from the bulk crystal, with 4 trilayers, of which the lowest is held. Its back is bare and relaxed. Its cell has 64 O and 32 Hf, and one adsorbate on one side, which is 0.95 per nm².", "search": "The learned potential PET-MAD with D3 and another learned potential proposed poses from 240 starts and 48 further moves. DFT took a few steps in 10 trials, and went on to relax 3. The search was for the whole molecule, and didn't look for its reactions, whose products may lie much lower. Starts were put in contact, so a barrier may lie between the gas and a structure here.", "known_errors": "Against 25 measured energies of small molecules on bare MgO, TiO₂ and ZnO, r²SCAN+rVV10 passed our check. It missed them by 0.12 eV on average (20% of their mean), always binding too strongly, and changes between like cases by 0.08 eV (23%). The other methods' errors in the energies were 9% in rev-vdW-DF2, 17% in RPBE-D3, 24% in HSE06-D3 and 19% in ωB97M-V. None of those adsorbates had F or W, so this case counts as unchecked. In 76 adsorptions of molecules on silicon and, less often, its oxide and nitride, mostly weak ones, the mean differences from our values corrected to CCSD(T) were 8% (0.05 eV) for r²SCAN+rVV10, 10% for rev-vdW-DF2, 12% for ωB97M-V, 15% for RPBE-D3 and 17% for HSE06-D3. In 70 random cases, two searches that were at least as thorough as this one differed by over 0.05 eV in five (by up to 1.2 eV, or about 50%), and in a sixth only one of them found a minimum with the molecule whole. So a lower structure is missed in a few per cent or more. In 25 cases, 1.3 to 2 times the area moved the energy by 0.02 eV on average (1%), and 0.19 at most. In 27 cases on nine crystalline faces, a slab half as thick again moved it by 0.01 eV on average (1%) and 0.08 at most, but on rutile TiO₂(110) the thickness moved it by up to 0.3 eV (12%).", "notes": ["The energies here count from a higher, metastable form."], "adsorption_energy_eV": {"r²SCAN+rVV10": -3.71, "rev-vdW-DF2": -2.87, "RPBE-D3": -2.17, "HSE06-D3": -3.5, "ωB97M-V": -3.79}, "agreement": "The 5 functionals agree on the sign. They span 1.62 eV, or 44% of r²SCAN+rVV10's value.", "lower_product_from_another_start": {"about": "So in r²SCAN+rVV10 the whole adsorbate is at best metastable. The barrier to this wasn't calculated and may be high, and other products may lie lower.", "binding": "It is split into F5OW (with O from the slab, bonded to the surface's Hf) and F (bonded to the surface's Hf). Within the adsorbate 1 W–F bond opened. Within the slab 2 Hf–O bonds opened.", "energy_from_the_same_zero_eV": {"r²SCAN+rVV10": -4.08, "rev-vdW-DF2": -3.37, "RPBE-D3": -2.97, "HSE06-D3": -4.07, "ωB97M-V": -4.27}}, "in_r²SCAN+rVV10": {"geometry": {"about": "A bond here is a distance within 0.4 Å of the sum of two covalent radii, or 0.3 Å with H.", "binding": "Its W is bonded to 1 O of the surface; 2 of its F are each bonded to 1 Hf of the surface; 2 of its F are each bonded to 2 Hf of the surface. Within the slab 1 Hf–O bond opened.", "bonds_to_the_surface": {"adsorbate W (which had bonds to 6 F) to surface O (which had bonds to 2 Hf)": {"ang": [1.72], "bond_index_ICOBI": [1.71]}, "adsorbate F (which had bonds to 1 W) to surface Hf (which had bonds to 5 O)": {"ang": [2.13, 2.36, 2.37], "bond_index_ICOBI": [0.38, 0.2, 0.17]}, "adsorbate F (which had bonds to 1 W) to surface Hf (which had bonds to 6 O)": {"ang": [2.3, 2.36, 2.37], "bond_index_ICOBI": [0.23, 0.21, 0.21]}}, "height_of_its_lowest_F_over_the_outermost_O_ang": -0.7, "its_most_changed_bonds_free_and_adsorbed_ang": {"W–F": [[1.838, 2.151], [1.838, 2.122], [1.838, 2.075], [1.838, 1.961]]}, "largest_move_in_the_slab_but_for_H_ang": {"O": 2.28}, "shortest_distance_to_its_periodic_images_ang": 6.29}, "parts_of_the_energy_eV": {"straining_the_slab": 6.46, "straining_the_adsorbate": 6.13, "between_its_periodic_images_without_the_slab": 0.01, "joining_the_two_in_those_shapes": -16.31}, "rVV10's_term_within_the_whole_eV": -0.57, "bader_charges_e": {"net_on_the_adsorbate's_atoms": -0.75, "at_its_closest_bonds_before_and_after": {"adsorbate W (which had bonds to 6 F)": [3.51, 3.29], "surface O (which had bonds to 2 Hf)": [-1.32, -0.9], "surface Hf (which had bonds to 5 O)": [2.65, 2.69], "adsorbate F (which had bonds to 1 W)": [-0.58, -0.74]}}, "dipole_of_the_free_adsorbate_debye": 0.0, "shift_of_the_vacuum_level_on_adsorption_eV": 0.2, "other_relaxed_structures": [{"binding": "Its W is bonded to 1 O of the surface; 3 of its F are each bonded to 1 Hf of the surface; 1 of its F is bonded to 2 Hf of the surface. Within the slab 1 Hf–O bond opened and 1 Hf–O bond formed.", "closest_bonds": ["adsorbate W (which had bonds to 6 F) to surface O (which had bonds to 2 Hf), 1.77 Å", "adsorbate F (which had bonds to 1 W) to surface Hf (which had bonds to 5 O), 2.21 Å"], "energy_from_the_same_zero_eV": -3.54}], "structure": {"about": "In Å, from the slab's nearest atom, with z along the outward normal.", "cell_ang": [[10.179, 0.0, 0.0], [0.0, 10.368, 0.0], [0.0, 0.0, 31.0]], "adsorbate": ["W 0.51 -1.60 0.36", "F 0.44 -1.68 -1.71", "F -1.50 -1.88 -0.36", "F 1.77 -1.18 1.61", "F 0.55 -3.49 -0.17", "F 2.39 -1.95 -0.56", "F -0.46 -2.10 1.82"], "nearest_atoms_of_the_slab": ["O 0.00 0.00 0.00", "Hf -1.53 -0.37 -1.87", "Hf 1.74 -3.52 -2.21", "Hf 3.77 -0.61 -1.92", "O 0.77 -2.49 -4.06", "O 3.11 -2.19 -3.12", "O -0.13 0.76 -2.69", "O 2.76 -4.79 -1.08", "O 0.03 -4.45 -2.70", "O 2.57 0.76 -1.08", "O -2.08 -2.01 -3.07", "O -2.55 -4.55 -1.07", "Hf -3.60 -3.19 -2.17", "O -2.69 0.87 -0.99", "O 5.40 -1.79 -1.38", "Hf -1.27 -5.74 -1.96", "Hf 1.88 -1.08 -4.90", "O 2.67 0.34 -3.65", "Hf -0.87 -3.59 -4.52", "O 0.20 -7.01 -1.32", "Hf 1.37 1.99 -2.14"]}}, "orbital_levels_from_the_vacuum_eV": {"about": "A thin slab's edges differ from a thick crystal's, and may be those of either face. An empty level within 1.2 eV of the vacuum is left out.", "r²SCAN+rVV10": {"clean_slab_over_the_whole_zone": {"highest_filled": -7.39, "lowest_empty": -3.16}, "free_adsorbate": {"highest_filled": -11.17, "lowest_empty": -5.23}, "with_the_adsorbate_on_the_mesh": {"highest_filled": -7.57, "lowest_empty": -5.09, "shares_of_those_on_the_adsorbate": [0.0, 0.86]}}, "HSE06": {"clean_slab_over_the_whole_zone": {"highest_filled": -8.09, "lowest_empty": -2.76}, "free_adsorbate": {"highest_filled": -12.37, "lowest_empty": -4.98}, "with_the_adsorbate_on_the_mesh": {"highest_filled": -8.32, "lowest_empty": -4.74, "shares_of_those_on_the_adsorbate": [0.0, 0.86]}}}, "runs_below": "They are those on the slab with its adsorbate, and any that ran out of memory. The references' had like inputs, and are left out with their warnings. The first steps were stopped after six on purpose, which the DFT code can call a failure.", "run_times": ["relaxations with a learned potential, and not DFT (103 atoms): 32 s on one shared H100.", "search for poses with the learned potential PET-MAD-S 1.6.0 and D3 (103 atoms): 1,094 s on 16 vCPUs (Intel Xeon).", "r²SCAN+rVV10 first steps from several poses in the DFT code, 3 runs (103 atoms): 138 to 280 s each on 8 vCPUs (AMD EPYC).", "r²SCAN+rVV10 relaxation, 2 runs (103 atoms): 77 to 199 s each on 8 vCPUs (AMD EPYC, Intel Xeon).", "r²SCAN+rVV10 single point, 3 runs (103 atoms): 221 to 369 s each on 8 vCPUs (AMD EPYC).", "rev-vdW-DF2 and RPBE single points, 2 runs (103 atoms): 44 to 51 s each on 8 vCPUs (AMD EPYC).", "HSE06 single point, 2 runs (103 atoms): 14 to 17 s each on one H200.", "ωB97M-V single point, 2 runs (103 atoms): 23 to 33 s each on one H200."]}